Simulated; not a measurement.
{"material": "amorphous SiO₂/largely crystalline HfO₂ with an oxide layer of 50% Li and 50% Ta", "family": "dipole layers between amorphous silica and largely crystalline hafnia", "design": {"dopant": "Li", "codopant": "Ta", "share": 50}, "added_cations_1e14_per_cm2": {"Li": 3.63, "Ta": 3.63}, "method": "Learned potentials made this structure. NEP89 quenched the two films, and PET-MAD relaxed them, and then, with every mass set to 25 u, melted the middle of the stack at 5000 K, held it at 3200 K for 4.5 ps, cooled it to 1400 K in 9 ps and then to 100 K, and relaxed it. r²SCAN at 500 eV (PAW, Γ point, dipole correction) then relaxed it for up to 12 steps, towards 0.12 eV/Å. Atoms tagged 0 stayed where the potentials put them, and those tagged 2 moved as one body. The undoped stacks' and crystalline oxides' values were calculated beforehand in the DFT code, with the same PAW files. A threshold shift is the vacuum step of a blank, which is the same stack with a layer of HfO₂, less this stack's.", "check_against_measurements": "This method missed its check: for six elements, differences between mean shifts were 0.32 V off, where 0.25 was allowed and predicting no change gives 0.44. That supports a large change's direction, and not its size. The other quantities are unchecked. No measured shift was compared for Li.", "limits": "There is no silicon channel, gate metal or fixed charge, and the layer was put at the interface by hand. The potentials have no explicit long-range electrostatics. PET-MAD's energies favour large dipoles more than r²SCAN's do, so it probably exaggerates differences between layers. The slab's free faces can set its gap. The melt's height is fixed by an assumed volume for each oxide, which the added thickness mostly repeats.", "note": "This is one small glass. Its step scatters from glass to glass by 0.6 to 1.2 V, depending on the layer, so only the mean of many is a prediction. A state's shares are as the DFT code divides it among the atoms, and another division would give other shares.", "zero_of_the_shifts": "The blank only adds HfO₂ to HfO₂, which should shift nothing, yet its vacuum step lies 0.26 ± 0.05 V from that of the stack with no layer, for an unknown cause. So the zero of these shifts is unsure by about that much, and those from the blank were mostly more negative than the measured ones.", "threshold_shift_of_all_cells_V": {"mean": -0.584, "standard_error": 0.069, "cells": 128, "mean_from_the_stack_with_no_layer": -0.319}, "r2SCAN": {"vacuum_step_hafnia_less_silica_eV": -1.208, "slab_gap_eV": 3.643, "highest_filled_state_shares": {"O": 0.93, "Si": 0.05, "Hf": 0.0, "Li": 0.02, "Ta": 0.0}, "lowest_empty_state_shares": {"O": 0.38, "Si": 0.01, "Hf": 0.06, "Li": 0.0, "Ta": 0.54}, "threshold_shift_V": 0.474, "largest_force_left_eV_per_angstrom": 0.118, "dopants": {"Li": {"effective_coordination_number": 3.12, "oxygen_bond_angstrom": 1.929, "share_of_its_oxygens_on_Si": 0.5, "share_of_its_oxygens_on_Hf": 0.67}, "Ta": {"effective_coordination_number": 4.6, "oxygen_bond_angstrom": 1.91, "share_of_its_oxygens_on_Si": 0.25, "share_of_its_oxygens_on_Hf": 0.5}}, "Si_O_Si_bridges": 42, "oxygens_on_one_Si": 12, "O_O_bonds": 0}, "structure_from_the_learned_potentials": {"cell_angstrom": [10.5, 10.5, 29.0], "elements": "O O Si O O O O O O O Si O O O Si Si O O Si Si O O Si Si O O Si O Si Si O Si Si Si Si Si O Si Si O Si O Si O O O O O Si O O O O O O Si O O O O O O O Si O O Si O O O O O O Hf Hf Hf O O O Hf O O O O O Hf O O O Hf Hf Hf O O O Hf O O O O O Hf O O O O O O O Hf O O O O Hf O Hf O O Hf Hf O O O Hf O O O O O Hf O Hf Hf Hf Hf O Hf O O O Hf O Hf Li O Li O Ta Li O O O Ta Ta O O Li O O Ta O O O", "tags": "10100010110100101111011010000011100011111111101011110000100000100001011122112221211122111112122221211212212122121111121221112222222111121112222111111111111111111111", "positions_angstrom": [[8.853, 8.91, 10.254], [10.096, 2.97, 6.306], [2.716, 1.333, 12.27], [10.276, 7.886, 8.429], [8.275, 9.634, 7.786], [0.673, 5.413, 7.547], [8.234, 4.511, 10.677], [6.567, 9.819, 5.641], [1.103, 6.422, 10.003], [3.298, 2.58, 11.419], [7.968, 6.648, 6.655], [5.085, 5.046, 14.34], [10.433, 0.871, 7.85], [6.603, 4.826, 8.647], [6.38, 7.931, 11.632], [10.237, 1.318, 6.296], [5.678, 1.845, 15.14], [1.13, 1.351, 12.438], [9.963, 1.483, 12.419], [1.59, 5.135, 10.838], [8.426, 7.992, 5.799], [2.684, 4.408, 9.859], [6.877, 2.208, 16.179], [3.906, 7.888, 8.205], [2.48, 8.213, 11.71], [9.047, 0.356, 5.671], [1.273, 0.52, 8.681], [5.052, 3.951, 6.825], [8.095, 9.594, 6.173], [8.754, 8.41, 8.737], [5.835, 4.719, 11.539], [2.752, 9.312, 10.573], [3.072, 2.827, 9.836], [2.573, 0.771, 6.141], [4.541, 2.48, 7.276], [5.128, 10.182, 6.306], [3.319, 0.088, 11.38], [4.15, 1.315, 15.124], [9.173, 8.927, 11.823], [7.887, 8.138, 12.465], [6.823, 5.209, 10.278], [5.945, 9.367, 11.267], [5.851, 5.529, 13.002], [5.406, 7.07, 12.632], [1.98, 5.699, 12.314], [2.347, 10.496, 7.577], [6.431, 2.256, 17.748], [4.578, 6.407, 8.056], [9.508, 3.575, 10.33], [0.324, 4.172, 11.058], [6.799, 6.831, 10.474], [9.448, 2.075, 10.952], [7.896, 7.128, 8.224], [5.435, 1.147, 6.988], [3.135, 2.264, 6.48], [9.962, 4.317, 7.268], [9.482, 10.385, 12.385], [4.354, 2.448, 8.882], [2.32, 7.533, 7.966], [6.473, 6.124, 6.298], [8.878, 5.3, 6.545], [1.109, 0.936, 5.46], [3.868, 8.661, 9.617], [0.96, 6.769, 8.441], [9.624, 3.639, 8.715], [4.681, 8.892, 7.191], [5.628, 5.337, 7.448], [1.81, 1.918, 9.338], [3.78, 10.468, 5.382], [10.309, 7.856, 12.419], [0.467, 0.48, 15.832], [1.377, 9.86, 9.835], [5.682, 5.609, 21.608], [6.936, 2.107, 23.189], [6.051, 5.275, 16.144], [5.389, 2.002, 19.42], [8.405, 5.611, 21.794], [5.682, 2.107, 21.607], [5.644, 0.358, 23.564], [0.517, 9.166, 19.412], [5.643, 7.364, 23.563], [4.453, 0.305, 20.039], [4.539, 4.598, 17.373], [1.691, 8.713, 17.33], [0.39, 3.859, 23.555], [9.521, 7.359, 22.082], [3.661, 1.215, 13.57], [9.905, 3.956, 20.0], [4.71, 7.085, 16.588], [0.375, 2.084, 19.457], [5.535, 8.876, 16.205], [6.939, 9.106, 23.189], [4.357, 9.174, 18.086], [3.157, 2.11, 21.803], [5.685, 9.104, 21.606], [9.519, 3.859, 22.081], [0.39, 0.358, 23.556], [6.924, 7.454, 19.705], [8.406, 9.108, 21.795], [2.131, 5.718, 17.614], [6.735, 8.653, 14.706], [4.269, 7.362, 22.093], [9.643, 7.176, 19.872], [8.086, 7.357, 23.612], [2.831, 3.859, 23.615], [4.356, 7.16, 19.754], [5.643, 3.861, 23.564], [9.634, 1.925, 17.987], [8.084, 3.859, 23.608], [1.682, 9.108, 23.189], [1.661, 3.627, 18.89], [0.389, 7.359, 23.556], [1.696, 7.427, 19.564], [6.919, 0.418, 19.483], [5.703, 5.668, 19.545], [7.966, 1.008, 16.176], [8.423, 0.366, 18.102], [0.433, 5.603, 21.599], [7.048, 5.42, 18.175], [1.683, 5.607, 23.188], [6.938, 5.609, 23.189], [4.208, 10.304, 15.693], [6.978, 9.052, 17.675], [1.524, 0.358, 19.192], [9.52, 0.36, 22.083], [3.154, 9.112, 21.803], [2.83, 0.36, 23.618], [3.155, 5.611, 21.802], [0.429, 2.107, 21.601], [8.086, 0.358, 23.61], [4.271, 0.36, 22.094], [9.631, 0.289, 19.989], [8.212, 7.311, 14.448], [8.267, 7.258, 18.196], [5.805, 9.218, 19.492], [4.271, 3.861, 22.092], [1.85, 9.069, 14.099], [3.144, 7.462, 18.062], [3.697, 2.15, 18.317], [0.432, 9.104, 21.601], [8.403, 2.108, 21.795], [1.684, 2.108, 23.187], [2.829, 7.359, 23.616], [0.561, 5.584, 19.399], [8.553, 4.039, 14.08], [7.502, 6.755, 16.243], [3.224, 0.274, 18.484], [7.398, 5.647, 13.552], [1.508, 7.421, 13.088], [9.709, 1.781, 15.456], [1.188, 3.846, 16.158], [7.316, 3.715, 15.76], [9.418, 2.322, 13.637], [0.84, 9.271, 15.69], [2.912, 3.594, 17.349], [3.214, 2.405, 15.856], [9.64, 5.571, 14.84], [5.101, 0.016, 12.265], [10.009, 6.021, 17.631], [4.852, 3.898, 20.008], [0.542, 5.554, 16.016], [1.656, 6.651, 14.905], [9.513, 9.091, 18.005], [9.795, 8.316, 15.235]]}, "structure_after_r2SCAN": {"cell_angstrom": [10.5, 10.5, 29.0], "elements": "O O Si O O O O O O O Si O O O Si Si O O Si Si O O Si Si O O Si O Si Si O Si Si Si Si Si O Si Si O Si O Si O O O O O Si O O O O O O Si O O O O O O O Si O O Si O O O O O O Hf Hf Hf O O O Hf O O O O O Hf O O O Hf Hf Hf O O O Hf O O O O O Hf O O O O O O O Hf O O O O Hf O Hf O O Hf Hf O O O Hf O O O O O Hf O Hf Hf Hf Hf O Hf O O O Hf O Hf Li O Li O Ta Li O O O Ta Ta O O Li O O Ta O O O", "tags": "10100010110100101111011010000011100011111111101011110000100000100001011122112221211122111112122221211212212122121111121221112222222111121112222111111111111111111111", "positions_angstrom": [[8.77, 8.853, 10.265], [10.096, 2.97, 6.306], [2.661, 1.262, 12.206], [10.276, 7.886, 8.429], [8.275, 9.634, 7.786], [0.673, 5.413, 7.547], [8.2, 4.42, 10.685], [6.567, 9.819, 5.641], [1.087, 6.384, 9.996], [3.27, 2.55, 11.435], [7.968, 6.648, 6.655], [4.998, 4.8, 14.242], [10.433, 0.871, 7.85], [6.603, 4.826, 8.647], [6.32, 7.808, 11.667], [10.237, 1.318, 6.296], [5.595, 1.519, 14.979], [1.08, 1.27, 12.376], [9.918, 1.37, 12.381], [1.571, 5.085, 10.813], [8.426, 7.992, 5.799], [2.682, 4.382, 9.846], [6.735, 1.863, 16.09], [3.906, 7.888, 8.205], [2.406, 8.208, 11.692], [9.047, 0.356, 5.671], [1.273, 0.52, 8.681], [5.052, 3.951, 6.825], [8.095, 9.594, 6.173], [8.754, 8.41, 8.737], [5.738, 4.578, 11.43], [2.703, 9.275, 10.535], [3.077, 2.807, 9.842], [2.573, 0.771, 6.141], [4.541, 2.48, 7.276], [5.128, 10.182, 6.306], [3.292, 0.09, 11.246], [4.05, 1.059, 15.043], [9.111, 8.813, 11.826], [7.837, 8.023, 12.49], [6.799, 5.131, 10.271], [5.873, 9.243, 11.325], [5.757, 5.333, 12.918], [5.329, 6.893, 12.604], [2.007, 5.62, 12.285], [2.347, 10.496, 7.577], [6.177, 1.853, 17.626], [4.578, 6.407, 8.056], [9.491, 3.519, 10.324], [0.307, 4.124, 11.051], [6.785, 6.742, 10.501], [9.425, 2.008, 10.925], [7.896, 7.128, 8.224], [5.435, 1.147, 6.988], [3.135, 2.264, 6.48], [9.962, 4.317, 7.268], [9.461, 10.272, 12.356], [4.354, 2.448, 8.882], [2.32, 7.533, 7.966], [6.473, 6.124, 6.298], [8.878, 5.3, 6.545], [1.109, 0.936, 5.46], [3.854, 8.629, 9.624], [0.96, 6.769, 8.441], [9.624, 3.639, 8.715], [4.681, 8.892, 7.191], [5.628, 5.337, 7.448], [1.809, 1.907, 9.345], [3.78, 10.468, 5.382], [10.276, 7.73, 12.312], [0.374, 0.202, 15.86], [1.33, 9.828, 9.801], [5.408, 5.178, 21.5], [6.663, 1.676, 23.082], [5.878, 4.943, 16.088], [5.126, 1.593, 19.306], [8.131, 5.181, 21.687], [5.408, 1.677, 21.5], [5.371, -0.072, 23.457], [0.276, 8.76, 19.322], [5.369, 6.933, 23.456], [4.194, -0.096, 19.928], [4.386, 4.279, 17.391], [1.475, 8.364, 17.304], [0.116, 3.429, 23.448], [9.247, 6.929, 21.975], [3.572, 0.986, 13.496], [9.648, 3.54, 19.896], [4.522, 6.737, 16.51], [0.145, 1.686, 19.355], [5.295, 8.556, 16.142], [6.665, 8.675, 23.082], [4.112, 8.788, 18.006], [2.883, 1.68, 21.696], [5.411, 8.674, 21.498], [9.245, 3.429, 21.974], [0.117, -0.072, 23.449], [6.647, 7.052, 19.603], [8.133, 8.678, 21.688], [1.98, 5.334, 17.502], [6.537, 8.31, 14.7], [3.995, 6.932, 21.986], [9.378, 6.756, 19.778], [7.812, 6.927, 23.505], [2.557, 3.429, 23.508], [4.094, 6.734, 19.671], [5.369, 3.431, 23.457], [9.403, 1.533, 17.903], [7.81, 3.429, 23.5], [1.408, 8.678, 23.082], [1.4, 3.263, 18.773], [0.115, 6.929, 23.449], [1.438, 7.003, 19.47], [6.668, 0.029, 19.39], [5.443, 5.235, 19.422], [7.808, 0.651, 16.087], [8.189, -0.038, 18.018], [0.159, 5.173, 21.492], [6.878, 5.023, 18.128], [1.409, 5.177, 23.08], [6.664, 5.179, 23.081], [4.036, 10.076, 15.682], [6.744, 8.674, 17.599], [1.287, -0.049, 19.154], [9.246, -0.07, 21.976], [2.88, 8.681, 21.696], [2.556, -0.07, 23.511], [2.881, 5.18, 21.694], [0.156, 1.677, 21.494], [7.812, -0.072, 23.503], [3.997, -0.07, 21.987], [9.367, -0.127, 19.875], [8.059, 7.045, 14.413], [8.029, 6.852, 18.135], [5.564, 8.829, 19.405], [3.997, 3.431, 21.985], [1.77, 8.901, 14.118], [2.921, 7.088, 17.997], [3.43, 1.779, 18.215], [0.158, 8.674, 21.494], [8.129, 1.678, 21.688], [1.41, 1.678, 23.08], [2.555, 6.929, 23.509], [0.315, 5.16, 19.313], [8.43, 3.79, 14.039], [7.351, 6.371, 16.174], [2.96, -0.103, 18.369], [7.313, 5.413, 13.423], [1.451, 7.322, 13.03], [9.581, 1.483, 15.43], [1.042, 3.538, 16.015], [7.159, 3.389, 15.721], [9.344, 2.142, 13.629], [0.676, 8.985, 15.665], [2.724, 3.284, 17.267], [3.176, 2.226, 15.732], [9.507, 5.319, 14.748], [5.08, 0.063, 12.116], [9.844, 5.654, 17.524], [4.597, 3.472, 19.918], [0.406, 5.258, 15.916], [1.462, 6.497, 14.878], [9.294, 8.692, 17.889], [9.612, 8.137, 15.086]]}, "run_times": ["melt and quench of 2 cells with the learned potential PET-MAD, 64 runs (164 atoms): 1,994 to 6,087 s each on 4 vCPUs (AMD EPYC, Intel Xeon).", "r²SCAN relaxation, 128 runs (164 atoms): 133 to 857 s each on 16 vCPUs (AMD EPYC, Intel Xeon).", "HSE06 single point, 4 runs (164 atoms): 592 to 781 s each on 16 vCPUs (AMD EPYC, Intel Xeon)."]}